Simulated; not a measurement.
{"material": "La₃Sn₇ on ZnSe(001)", "family": "metallic compounds on III–V and II–VI semiconductors", "design": {"semiconductor": "ZnSe", "face": "(001)", "contact": "La3Sn7"}, "name": "La₃Sn₇ on ZnSe(001)", "semiconductor": "ZnSe", "semiconductor_face": "(001)", "contact": "La3Sn7", "contact_structure": "relaxed from COD 1563210", "contact_space_group": "Cmmm", "spin": "none, so any magnetic order is left out", "terminating_element": null, "segregated_element": null, "method": "Periodic cells of alternating semiconductor and contact, each with two interfaces and its own orientation of the contact, which takes the strain. The learned potential PET-MAD chose each cell's endings and arrangement. Our DFT code then relaxed all but the semiconductor's middle in r²SCAN (PAW, 480 eV). A barrier joins r²SCAN's Fermi level to the bulk's HSE06 band edges through the electrostatic potential in that middle, with spin–orbit coupling in the valence edge. It and the interface energy are means of the cell's two interfaces. The interface energy is against the bulk semiconductor and the strained contact, whose strain energy is the learned potential's, at the chemical potentials given, which are in the middle of any range that is left free, and against the pure element for any added atoms. That with no reservoir has each cell at the potentials that favour it least, of those that the two crystals allow. A relaxation has settled once its forces are under 0.12 eV/Å and the next step promises under 0.03 eV, or once they are under 0.35 eV/Å and two steps have gained under 0.03 eV.", "check_against_measurements": {"summary": "This method failed its comparison with measurements on such contacts. Against 47 published barriers of cleanly laid contacts on III–V crystals, nearly all pure metals and two on an antimony-covered face, it was 0.30 eV off (root mean square), and 0.19 eV too low on average. The difference between two contacts on one crystal was 0.22 eV off, which is worse than the 0.17 eV of predicting none, though the difference between two semiconductors under one metal did beat that. These compounds, the ordered alloys and interface energies are unchecked. So these values are this method's, and aren't known to be a real contact's.", "properties": {}}, "notes": ["every interface is clean and at 0 K; the search lets the outer 3 to 4 Å of each crystal mix, which for a reactive metal can take up most or all of the contact, as that may be only 11 Å thick", "the search is short and can miss the lowest arrangement, and the barriers have no image lowering or band bending", "the k-mesh is shifted to leave out the zone's centre, so states at a band's very edge aren't sampled; a negative barrier means that the Fermi level lies in the band, and its size is rough", "VASP supplied the band edges' small steps from the k-mesh to the true extrema, and the spin–orbit shift", "the comparison with measurements above has no II–VI crystal; in a separate one, electron barriers on ZnS, ZnTe and CdTe were nearly 0.4 eV too low"], "caution": "Some of these results are doubtful; see the notes after them.", "electron_barrier_eV": 0.51, "hole_barrier_eV": 1.78, "hse06_band_gap_eV": 2.29, "interface_energy_J_per_m2": -0.7, "interface_energy_with_no_reservoir_J_per_m2": 0.44, "values_are": "means over the cells", "cells_without_a_result": 0, "barrier_standard_error_eV": 0.17, "barrier_standard_error_is": "from the difference between a cell's two interfaces", "chemical_potentials_against_the_elements_eV": {"Zn": -0.85, "Se": -0.85, "La": -1.26, "Sn": -0.54}, "cells": [{"contact_face": "(010)", "contact_strains_percent": [-2.2, -4.5], "area_angstrom2": 80.3, "formula": "La17Se46Sn28Zn40", "electron_barrier_eV": 0.51, "hole_barrier_eV": 1.78, "interface_energy_J_per_m2": -0.7, "rough_electron_barriers_at_the_semiconductors_upper_and_lower_faces_from_the_field_in_its_middle_eV": [0.34, 0.69], "k_mesh": [4, 4, 1], "largest_force_eV_per_angstrom": 0.081, "relaxation_settled": true, "thickest_mixed_layer_angstrom": 1.4, "contact_atoms": 45, "contact_atoms_over_3.6_angstrom_from_the_semiconductors": 33, "structure_from_the_learned_potential": {"lattice_angstrom": [[4.007, 8.015, 0.0], [-8.015, 4.007, 0.0], [-2.619, -3.298, 41.261]], "species": ["Sn", "Sn", "Sn", "Sn", "Sn", "Sn", "Sn", "Sn", "La", "La", "La", "La", "Zn", "Se", "Se", "Se", "Se", "Se", "La", "Zn", "Zn", "Zn", "Zn", "Se", "Se", "Se", "Se", "Se", "Zn", "Zn", "Zn", "Zn", "Zn", "Se", "Se", "Se", "Se", "Se", "Zn", "Zn", "Zn", "Zn", "Zn", "Se", "Se", "Se", "Se", "Se", "Zn", "Zn", "Zn", "Zn", "Zn", "Se", "Se", "Se", "Se", "Se", "Zn", "Zn", "Zn", "Zn", "Zn", "Se", "Se", "Se", "Se", "Se", "Zn", "Zn", "Zn", "Zn", "Zn", "Se", "Se", "Se", "Se", "Se", "Zn", "Zn", "Zn", "Zn", "Zn", "Se", "Se", "Se", "Se", "Se", "Zn", "Zn", "Zn", "Zn", "Zn", "Se", "Se", "Se", "Se", "Se", "La", "La", "Se", "La", "La", "Sn", "Sn", "Sn", "Sn", "Sn", "Sn", "Sn", "Sn", "Sn", "Sn", "Sn", "Sn", "La", "La", "La", "La", "Sn", "Sn", "Sn", "Sn", "Sn", "Sn", "Sn", "Sn", "La", "La", "La", "La"], "cartesian_positions_angstrom": [[-2.115, 10.957, -16.902], [-4.093, 6.932, -16.855], [2.011, 8.931, -16.74], [-0.062, 4.879, -16.672], [-3.111, 8.905, -15.016], [-5.127, 4.996, -15.002], [1.036, 6.894, -14.9], [-1.048, 2.942, -14.753], [-0.101, 9.972, -14.342], [-2.061, 5.99, -13.878], [3.99, 7.88, -13.752], [2.023, 3.912, -13.361], [1.1, 7.8, -12.251], [0.683, 1.836, -11.68], [-4.321, 9.839, -11.515], [-0.534, 9.648, -11.539], [-0.04, 5.612, -11.444], [-3.702, 5.669, -11.412], [-1.93, 2.795, -10.877], [-2.383, 9.935, -9.979], [-5.686, 5.874, -9.911], [1.968, 5.991, -9.82], [-1.945, 6.093, -9.796], [1.977, 8.162, -8.71], [-5.975, 7.922, -8.523], [-6.022, 3.908, -8.538], [-2.022, 8.064, -8.454], [-1.975, 4.107, -8.321], [3.926, 8.03, -7.183], [0.082, 8.049, -7.151], [-4.067, 3.969, -7.03], [-4.021, 8.008, -7.037], [0.092, 3.993, -7.004], [0.004, 9.988, -5.656], [-4.023, 5.996, -5.656], [-4.02, 10.053, -5.7], [0.001, 1.964, -5.675], [0.024, 6.05, -5.691], [2.004, 6.011, -4.25], [-2.004, 2.004, -4.25], [-2.004, 6.011, -4.25], [-2.004, 10.018, -4.25], [-6.011, 6.011, -4.25], [2.004, 8.014, -2.834], [-2.004, 4.007, -2.834], [-2.004, 8.014, -2.834], [-6.011, 4.007, -2.834], [-6.011, 8.014, -2.834], [-4.007, 8.014, -1.417], [0.0, 0.0, -1.417], [0.0, 4.007, -1.417], [0.0, 8.014, -1.417], [-4.007, 4.007, -1.417], [-4.007, 10.018, 0.0], [0.0, 2.004, 0.0], [0.0, 6.011, 0.0], [0.0, 10.018, 0.0], [-4.007, 6.011, 0.0], [-2.004, 6.011, 1.417], [-2.004, 10.018, 1.417], [-6.011, 6.011, 1.417], [2.004, 6.011, 1.417], [-2.004, 2.004, 1.417], [-2.004, 8.014, 2.834], [-6.011, 4.007, 2.834], [-6.011, 8.014, 2.834], [2.004, 8.014, 2.834], [-2.004, 4.007, 2.834], [0.0, 4.007, 4.25], [0.0, 8.014, 4.25], [-4.007, 4.007, 4.25], [-4.007, 8.014, 4.25], [0.0, 0.0, 4.25], [-0.012, 5.984, 5.666], [0.012, 10.038, 5.687], [-3.991, 6.003, 5.725], [-4.027, 10.024, 5.672], [-0.024, 2.009, 5.673], [-2.018, 10.051, 7.041], [-6.05, 5.965, 7.046], [1.978, 5.978, 7.058], [-1.998, 2.094, 7.122], [-1.96, 5.876, 7.143], [-1.889, 8.015, 8.389], [1.93, 8.012, 8.427], [-5.963, 7.988, 8.53], [-6.105, 4.032, 8.542], [-1.857, 3.959, 8.692], [-4.004, 4.046, 9.73], [-3.83, 7.742, 9.726], [3.85, 7.815, 9.84], [0.005, 8.334, 9.887], [1.616, 4.714, 10.768], [-3.947, 9.742, 11.24], [-3.73, 5.915, 11.437], [-0.088, 6.432, 11.461], [-4.208, 2.267, 11.487], [-0.837, 0.996, 11.843], [-1.573, 3.832, 12.3], [-6.113, 4.602, 12.752], [1.38, 3.596, 12.881], [-1.954, 8.262, 13.042], [2.164, 6.556, 13.465], [-4.713, 2.696, 15.388], [-1.74, 3.548, 15.733], [-2.631, 6.5, 15.761], [-3.711, 9.451, 15.686], [0.233, 7.795, 15.795], [-0.585, 0.722, 15.607], [-5.631, 5.818, 15.754], [1.157, 4.644, 16.057], [-0.635, 5.632, 18.571], [-4.698, 7.649, 18.86], [-2.695, 1.645, 18.49], [-6.618, 3.612, 17.632], [-3.681, 4.655, 18.399], [0.343, 2.566, 18.43], [-1.714, 8.652, 18.375], [2.415, 6.681, 18.377], [-2.682, 6.638, 21.077], [1.308, 4.654, 21.024], [-4.715, 2.634, 20.951], [-0.658, 0.599, 20.951], [-1.693, 3.605, 20.989], [-5.707, 5.545, 21.04], [0.334, 7.655, 20.967], [-3.645, 9.704, 21.042], [-3.661, 4.585, 23.492], [0.299, 2.621, 23.469], [-1.649, 8.653, 23.49], [2.305, 6.661, 23.487]]}, "structure_relaxed_in_r2scan": {"lattice_angstrom": [[4.007, 8.015, 0.0], [-8.015, 4.007, 0.0], [-2.62, -3.313, 41.381]], "species": ["Sn", "Sn", "Sn", "Sn", "Sn", "Sn", "Sn", "Sn", "La", "La", "La", "La", "Zn", "Se", "Se", "Se", "Se", "Se", "La", "Zn", "Zn", "Zn", "Zn", "Se", "Se", "Se", "Se", "Se", "Zn", "Zn", "Zn", "Zn", "Zn", "Se", "Se", "Se", "Se", "Se", "Zn", "Zn", "Zn", "Zn", "Zn", "Se", "Se", "Se", "Se", "Se", "Zn", "Zn", "Zn", "Zn", "Zn", "Se", "Se", "Se", "Se", "Se", "Zn", "Zn", "Zn", "Zn", "Zn", "Se", "Se", "Se", "Se", "Se", "Zn", "Zn", "Zn", "Zn", "Zn", "Se", "Se", "Se", "Se", "Se", "Zn", "Zn", "Zn", "Zn", "Zn", "Se", "Se", "Se", "Se", "Se", "Zn", "Zn", "Zn", "Zn", "Zn", "Se", "Se", "Se", "Se", "Se", "La", "La", "Se", "La", "La", "Sn", "Sn", "Sn", "Sn", "Sn", "Sn", "Sn", "Sn", "Sn", "Sn", "Sn", "Sn", "La", "La", "La", "La", "Sn", "Sn", "Sn", "Sn", "Sn", "Sn", "Sn", "Sn", "La", "La", "La", "La"], "cartesian_positions_angstrom": [[-2.102, 10.972, -16.865], [-4.08, 6.938, -16.799], [2.021, 8.934, -16.774], [-0.054, 4.897, -16.728], [-3.088, 8.908, -14.987], [-5.083, 4.989, -14.959], [1.025, 6.895, -14.943], [-1.042, 2.95, -14.825], [-0.079, 9.954, -14.292], [-2.04, 5.997, -13.857], [3.996, 7.901, -13.764], [2.01, 3.918, -13.461], [1.174, 7.797, -12.241], [0.684, 1.878, -11.68], [-4.334, 9.82, -11.506], [-0.564, 9.644, -11.513], [-0.037, 5.636, -11.422], [-3.705, 5.595, -11.386], [-1.954, 2.742, -10.857], [-2.407, 9.958, -9.977], [-5.698, 5.872, -9.914], [1.961, 5.976, -9.824], [-1.957, 6.089, -9.804], [1.967, 8.154, -8.705], [-5.979, 7.916, -8.501], [-6.042, 3.913, -8.514], [-2.04, 8.061, -8.454], [-1.973, 4.101, -8.304], [3.904, 8.027, -7.178], [0.069, 8.051, -7.161], [-4.069, 3.969, -7.039], [-4.026, 8.003, -7.027], [0.084, 3.987, -6.999], [0.003, 9.991, -5.651], [-4.023, 5.991, -5.644], [-4.02, 10.048, -5.684], [-0.003, 1.959, -5.659], [0.024, 6.051, -5.683], [2.004, 6.011, -4.25], [-2.004, 2.004, -4.25], [-2.004, 6.011, -4.25], [-2.004, 10.018, -4.25], [-6.011, 6.011, -4.25], [2.004, 8.014, -2.834], [-2.004, 4.007, -2.834], [-2.004, 8.014, -2.834], [-6.011, 4.007, -2.834], [-6.011, 8.014, -2.834], [-4.007, 8.014, -1.417], [0.0, 0.0, -1.417], [0.0, 4.007, -1.417], [0.0, 8.014, -1.417], [-4.007, 4.007, -1.417], [-4.007, 10.018, 0.0], [0.0, 2.004, 0.0], [0.0, 6.011, 0.0], [0.0, 10.018, 0.0], [-4.007, 6.011, 0.0], [-2.004, 6.011, 1.417], [-2.004, 10.018, 1.417], [-6.011, 6.011, 1.417], [2.004, 6.011, 1.417], [-2.004, 2.004, 1.417], [-2.004, 8.014, 2.834], [-6.011, 4.007, 2.834], [-6.011, 8.014, 2.834], [2.004, 8.014, 2.834], [-2.004, 4.007, 2.834], [0.0, 4.007, 4.25], [0.0, 8.014, 4.25], [-4.007, 4.007, 4.25], [-4.007, 8.014, 4.25], [0.0, 0.0, 4.25], [-0.004, 5.986, 5.654], [0.008, 10.036, 5.668], [-3.997, 6.005, 5.706], [-4.029, 10.025, 5.657], [-0.025, 2.011, 5.654], [-2.022, 10.049, 7.034], [-6.054, 5.972, 7.044], [1.982, 5.981, 7.069], [-2.003, 2.098, 7.113], [-1.963, 5.871, 7.132], [-1.873, 8.011, 8.366], [1.942, 8.022, 8.418], [-5.946, 7.986, 8.514], [-6.106, 4.03, 8.514], [-1.858, 3.963, 8.65], [-4.003, 4.051, 9.72], [-3.808, 7.751, 9.724], [3.862, 7.825, 9.857], [0.018, 8.33, 9.89], [1.6, 4.695, 10.762], [-3.964, 9.734, 11.197], [-3.736, 5.919, 11.39], [-0.098, 6.42, 11.417], [-4.202, 2.268, 11.449], [-0.829, 0.986, 11.862], [-1.572, 3.827, 12.307], [-6.097, 4.622, 12.803], [1.372, 3.603, 12.887], [-1.927, 8.302, 13.099], [2.14, 6.551, 13.478], [-4.68, 2.675, 15.432], [-1.715, 3.572, 15.711], [-2.658, 6.461, 15.694], [-3.714, 9.468, 15.671], [0.191, 7.756, 15.762], [-0.662, 0.735, 15.656], [-5.66, 5.821, 15.764], [1.143, 4.659, 16.123], [-0.632, 5.639, 18.866], [-4.69, 7.644, 18.759], [-2.695, 1.618, 18.539], [-6.612, 3.619, 17.623], [-3.66, 4.636, 18.417], [0.331, 2.565, 18.459], [-1.701, 8.637, 18.344], [2.409, 6.67, 18.367], [-2.702, 6.66, 21.091], [1.382, 4.619, 21.058], [-4.709, 2.617, 20.976], [-0.651, 0.58, 20.972], [-1.728, 3.556, 21.055], [-5.68, 5.561, 21.034], [0.367, 7.721, 21.059], [-3.625, 9.681, 21.013], [-3.668, 4.604, 23.559], [0.321, 2.6, 23.502], [-1.658, 8.647, 23.568], [2.346, 6.645, 23.517]]}}], "notes_on_the_results": {"notes": ["in cell 1 the two interfaces together are rich in the semiconductor's anions, as the search could choose among a face's endings and add atoms; a real contact with fewer to draw on could have another barrier", "a negative interface energy may mean that the two crystals gain by reacting, or may come from where a free chemical potential was put in its range. The barrier is that of the arrangements found, and another search could give a different one", "the search could add or remove atoms at the chemical potentials given, as if from a reservoir, and the interface energy includes what that gained; had the two crystals been their only source, with pure elements left over, the same cells would give 0.44 J/m², or less if those elements reacted in turn", "the calculated gap is 0.2 to 0.4 eV narrower than the measured one"]}, "run_times": ["structure search with the learned potential PET-MAD (131 atoms): 709 s on 16 vCPUs (AMD EPYC).", "r²SCAN relaxation in our DFT code (131 atoms): 205 s on 16 vCPUs (AMD EPYC).", "r²SCAN single point in our DFT code (131 atoms): 420 s on 60 vCPUs (AMD EPYC)."]}